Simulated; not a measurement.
{"formula": "Mg2SnVO6", "space_group": "P1", "property": "electric field gradients and quadrupole couplings", "method": {"name": "r²SCAN+U (U = 1 eV on V)", "program": "dft", "known_error": "In our tests on 74 crystals, none a known magnet or with a U, 83 quadrupole couplings lay typically 10% from the measured ones, but small ones can be far off, and in four salts with nearly degenerate d orbitals Fe's Mössbauer splittings were mostly 1.6 to 3 times too large."}, "notes": ["The gradients are for atoms at rest. Vzz is the tensor's principal value of largest size. A coupling is the size of eQVzz/h, for the isotope's tabulated quadrupole moment Q (Stone, IAEA, INDC(NDS)-0833, 2021). A site's number counts its element's sites in the structure's order.", "Spin–orbit coupling is left out, which can move the gradients at and beside Sn. In our tests it moved some heavy elements' by next to nothing, and Bi's in Bi₂Se₃ by over half.", "The gradients are those of the magnetic state, whose order, uneven filling of the orbitals or slight distortion can give a site a gradient or an asymmetry that the structure's symmetry forbids. Where it makes a site's atoms differ, the largest is given. An NQR line leaves out the hyperfine field of that order, which would split it.", "The remaining notes are on the crystal's structure and ground state.", "r²SCAN+U can choose the wrong magnetic order, or give one to a crystal that really has none.", "A U can give moments to a compound with one d electron that really has none, as it does the metal SrVO₃, and VO₂, whose ions really pair."], "caution": "Some of these results are doubtful; see the notes after them.", "values": {"sites": {"Mg1": {"Vzz_1e21_V_per_m2": 1.19, "asymmetry": 0.15, "isotope": "25Mg", "quadrupole_coupling_size_MHz": 5.73, "highest_NQR_line_MHz": 1.71}, "Mg2": {"Vzz_1e21_V_per_m2": -0.62, "asymmetry": 0.99, "isotope": "25Mg", "quadrupole_coupling_size_MHz": 2.97, "highest_NQR_line_MHz": 0.787}, "Sn": {"Vzz_1e21_V_per_m2": 7.34, "asymmetry": 0.25}, "V": {"Vzz_1e21_V_per_m2": 7.03, "asymmetry": 0.14, "Vzz_axis": "at 18° to its shortest bond (to O)", "isotope": "51V", "quadrupole_coupling_size_MHz": 8.84, "highest_NQR_line_MHz": 1.89}, "O1": {"Vzz_1e21_V_per_m2": 7.15, "asymmetry": 0.22, "isotope": "17O", "quadrupole_coupling_size_MHz": 4.43, "highest_NQR_line_MHz": 1.31}, "O2": {"Vzz_1e21_V_per_m2": 6.2, "asymmetry": 0.47, "isotope": "17O", "quadrupole_coupling_size_MHz": 3.84, "highest_NQR_line_MHz": 1.11}, "O3": {"Vzz_1e21_V_per_m2": 7.95, "asymmetry": 0.23, "isotope": "17O", "quadrupole_coupling_size_MHz": 4.92, "highest_NQR_line_MHz": 1.46}, "O4": {"Vzz_1e21_V_per_m2": 3.62, "asymmetry": 0.52, "isotope": "17O", "quadrupole_coupling_size_MHz": 2.24, "highest_NQR_line_MHz": 0.642}, "O5": {"Vzz_1e21_V_per_m2": 7.8, "asymmetry": 0.26, "isotope": "17O", "quadrupole_coupling_size_MHz": 4.83, "highest_NQR_line_MHz": 1.43}, "O6": {"Vzz_1e21_V_per_m2": 6.8, "asymmetry": 0.48, "isotope": "17O", "quadrupole_coupling_size_MHz": 4.21, "highest_NQR_line_MHz": 1.21}}}, "structure": {"cell": {"a": 5.107, "b": 5.133, "c": 5.451, "alpha": 62.19, "beta": 62.4, "gamma": 60.71}, "sites": [["Mg", "1a", 0, 0, 0], ["Mg", "1a", 0.4945, 0.5075, 0.5037], ["Sn", "1a", 0.791, 0.7901, 0.6346], ["V", "1a", 0.2914, 0.2998, 0.1275], ["O", "1a", 0.088, 0.4002, 0.8375], ["O", "1a", 0.1776, 0.9257, 0.3249], ["O", "1a", 0.3938, 0.6885, 0.8293], ["O", "1a", 0.5479, 0.2015, 0.32], ["O", "1a", 0.6745, 0.0974, 0.8292], ["O", "1a", 0.9088, 0.5825, 0.3209]], "relaxed_in": "r²SCAN+U (U = 1 eV on V)", "starting_structure": "a calculated one from the Alexandria database"}, "ground_state": {"method": "r²SCAN+U", "program": "dft", "energy_above_hull_meV_per_atom": 52, "magnetic_order": "ferromagnetic"}, "notes_on_the_results": {"notes": ["By Löwdin's projections, V's d orbitals hold 3.12 electrons, and dxy + dx²−y² − (dxz + dyz)/2 − dz² is +0.60, with z along the axis of Vzz. These counts move charge from anions to cations, so they compare only between sites with like neighbours, and to about 0.03 electron. A positive imbalance makes Vzz more positive, but uneven p orbitals, which aren't counted, often outweigh it.", "Where the asymmetry is near 1, Vzz's sign and axis say little.", "The remaining notes are on the crystal's structure and ground state.", "The electrons with a U may settle in several states, and this is the lowest that a search found in this cell."]}, "run_times": {"this_property": ["r²SCAN+U single point with electric field gradients (10 atoms, 432 k-points, spin-polarised): 35 s on 16 vCPUs (AMD EPYC).", "r²SCAN+U single point (10 atoms, 432 k-points, spin-polarised): 61 s on 16 vCPUs (AMD EPYC).", "Together these used 26 vCPU-minutes."]}}